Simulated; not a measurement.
{"formula": "Ag3SnSb", "space_group": "P2_1/m", "property": "optical response and colour of a metal", "method": {"name": "r²SCAN", "program": "dft", "known_error": "In our tests on 21 metals, its reflectance near 633 nm missed the measured one by 4 percentage points in the median, but by 19 to 28 in copper, TiN and AuAl₂, and in an earlier test by 38 in VN."}, "notes": ["The spectrum is that of independent particles, without local fields or spin–orbit coupling. The free electrons' damping isn't calculated, but taken as 0.1 eV. The transitions between bands are smeared by 0.1 eV, and their lifetimes, which would smooth peaks and dips, are left out.", "A reflectance is a flat surface's at normal incidence, and the colour is that of its mirror reflection in daylight. They and ε are means over polarisations. The film is free-standing and has that mean ε, and the sunlight is AM1.5G. The sphere is far smaller than the wavelength, and a value for a range is a mean over photon energy.", "r²SCAN puts the filled d bands of Ag too high, so any transitions from them begin too low, in a true metal by some tenths of an eV.", "The lowest plasmon is taken as the first energy at which ε₁ rises through zero with an ε₂ under 2, or under 5 if that zero is sharp. The strongest peak of energy loss can lie far higher. Over 8 eV ε₁ often grazes zero, so the plasmon can be many eV wide, and another zero could have counted. Its energy hasn't been tested against measurement."], "values": {"unscreened_plasma_energy_of_free_electrons_eV": 5.62, "least_unscreened_plasma_energy_over_polarisations_eV": 5.12, "polarisation_of_plasmon_and_onset": "in the direction in which the crystal conducts best", "lowest_plasmon_eV": 10.94, "interband_onset_eV": null, "reflectance_percent": {"450 nm": 66, "550 nm": 72, "633 nm": 73, "650 nm": 74}, "permittivity_at_633_nm": {"ε1": -18, "ε2": 19}, "interband_ε2": {"0.5 eV": 98, "0.75 eV": 65, "1 eV": 48, "1.25 eV": 39, "1.5 eV": 29, "2 eV": 18, "3 eV": 8.9, "5 eV": 4.8}, "plasmonic_quality_−ε1/ε2_at_633_nm": 0.9, "colour_CIELAB": {"L*": 88, "a*": 0, "b*": 4, "C*": 4}, "sunlight_absorbed_by_an_opaque_piece_percent": 26, "daylight_through_a_10_nm_film_percent": 23, "width_of_hyperbolic_range_eV": 0.0, "absorption_of_a_small_sphere_in_water_um2_per_um3": {"400 to 700 nm": 16, "700 to 1350 nm": 3.0}, "mean_interband_ε2_from_800_to_2500_nm": 52}, "structure": {"cell": {"a": 5.896, "b": 4.34, "c": 8.555, "beta": 100.59}, "sites": [["Ag", "2e", 0.0456, 0.25, 0.223], ["Ag", "2e", 0.1458, 0.25, 0.5827], ["Ag", "2e", 0.563, 0.25, 0.2386], ["Sn", "2e", 0.6628, 0.25, 0.6068], ["Sb", "2e", 0.2445, 0.25, 0.9427]], "relaxed_in": "r²SCAN", "starting_structure": "a calculated one from the Alexandria database"}, "ground_state": {"method": "r²SCAN", "program": "dft", "energy_above_hull_meV_per_atom": 114, "magnetic_order": "none"}, "notes_on_the_results": {"notes": ["The free electrons' plasma energy is 5.62 eV (6.1 along b, 5.5 at 15° from a and 5.1 at 26° from c). The plasmon is given for light polarised in the direction in which the crystal conducts best. With the transitions between bands, the lowest plasmon lies at 10.94 eV, where that polarisation's ε₁ rises through zero and ε₂, with the free electrons' part, is 1.4.", "For light polarised in the direction in which the crystal conducts best, the ε₂ of the transitions between bands is already over 1 at 0.3 eV, the lowest energy that is looked at, so no onset is given. A clear window, in which it stays under 1 just above the plasmon, is looked for only where the plasmon lies under 5 eV.", "At 633 nm, depending on the polarisation, the reflectance runs from 71 to 76%, a contrast of 5 points.", "The absorption of a small sphere of it in water has no strong, clear peak between 0.5 and 5 eV, but rises to 111 μm² per μm³ by 5 eV. The sphere's plasmon needs ε₁ near −3.5 and a small ε₂."]}, "run_times": {"this_property": ["r²SCAN single point with independent-particle optics (10 atoms, 280 k-points, 140-point k-mesh for the optics, 150 bands, k·p interpolation between the k-points): 58 s on 16 vCPUs (Intel Xeon)."]}}